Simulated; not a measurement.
{"formula": "Zr2Ti4N3S3", "space_group": "C2/c", "property": "band gap", "method": {"name": "HSE06, without phonons or spin–orbit coupling", "program": "dft", "known_error": "In our tests HSE06 closed several narrow gaps, of up to 0.3 eV, and an optical one of 0.75 eV. A zero can also be false where the real crystal has a lower symmetry."}, "notes": ["The calculation keeps the crystal's symmetry, so it could miss a gap that needs orbitals or charges to order, or atoms to pair."], "structure": {"cell": {"a": 9.83, "b": 5.674, "c": 11.795, "beta": 106.07}, "sites": [["Zr", "8f", 0.0503, 0.0835, 0.8991], ["Ti", "8f", 0.1142, 0.419, 0.0921], ["Ti", "8f", 0.2183, 0.4154, 0.4079], ["N", "4c", 0.25, 0.25, 0], ["N", "8f", 0.0859, 0.2582, 0.5], ["S", "4e", 0, 0.5653, 0.25], ["S", "8f", 0.1759, 0.0929, 0.2501]], "relaxed_in": "r²SCAN", "starting_structure": "a calculated one from the Open Quantum Materials Database"}, "values": {"band_gap_eV": 0.0}, "ground_state": {"method": "r²SCAN", "program": "dft", "energy_above_hull_meV_per_atom": 113, "band_gap_eV": 0.0, "magnetic_order": "none"}, "run_times": {"this_property": ["HSE06 single point with band energies (24 atoms, 50 k-points, bands at 10 k-points): 89 s on 16 vCPUs (Intel Xeon).", "HSE06 single point (24 atoms, 50 k-points): 77 s on 16 vCPUs (Intel Xeon).", "Together these used 44 vCPU-minutes."]}}